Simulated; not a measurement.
{"formula": "V5As", "space_group": "Cmmm", "property": "magnetic ordering temperature, exchange couplings and magnons", "method": {"name": "r²SCAN linear response, with a classical Monte Carlo", "program": "The DFT code and UppASD 6.0.2"}, "notes": ["The spins are turned slightly, with all the electrons free to relax, and the energy is mapped on E = −Σ J e·e over pairs of unit vectors, so a positive J favours parallel spins.", "The Curie–Weiss temperature is much rougher than an ordering temperature, and can have the wrong sign where couplings compete.", "A coupling's neighbours are the number of such pairs that an atom of its first site has, on average.", "An element's sites are numbered as they come in the structure."], "caution": "Some of these results are doubtful; see the notes after them.", "values": {"curie_temperature_K": 72, "mean_field_temperature_K": 93, "curie_weiss_temperature_K": 93, "model_keeps_the_order": true, "magnon_bandwidth_meV": 233, "mean_spins_with_what_they_induce_μB": {"V1": 0.35}, "chief_couplings": [{"pair": "V1–V1", "distance_Å": 3.2, "neighbours": 2, "J_meV": -0.55}, {"pair": "V1–V1", "distance_Å": 4.1, "neighbours": 2, "J_meV": 6.44}, {"pair": "V1–V1", "distance_Å": 5.2, "neighbours": 4, "J_meV": 1.28}, {"pair": "V1–V1", "distance_Å": 6.4, "neighbours": 2, "J_meV": 0.44}, {"pair": "V1–V1", "distance_Å": 8.19, "neighbours": 2, "J_meV": 0.74}, {"pair": "V1–V1", "distance_Å": 8.65, "neighbours": 4, "J_meV": 0.31}]}, "structure": {"cell": {"a": 4.095, "b": 12.174, "c": 3.199}, "sites": [["V", "2a", 0, 0, 0], ["V", "4i", 0, 0.3306, 0], ["V", "4j", 0, 0.1613, 0.5], ["As", "2c", 0.5, 0, 0.5]], "relaxed_in": "r²SCAN", "starting_structure": "a calculated one from the Alexandria database"}, "ground_state": {"method": "r²SCAN", "program": "dft", "energy_above_hull_meV_per_atom": 74, "magnetic_order": "ferromagnetic"}, "notes_on_the_results": {"notes": ["In this calculation it is a metal. The moments on V2 (0.14 μB) and V3 (0.17 μB) count as induced, and not as spins. Induced moments are by Hirshfeld's partitioning.", "All of one atom's couplings add up to: V1 +24.0 meV. The model fades them out between 12 and 24 Å, and each sum is of the faded ones, though the chief couplings are given whole.", "In the model this order is stable against every small turn, so no spiral, canting or other order lies lower.", "Moments this small change their size as they turn, which the model leaves out, so the temperatures may be wrong by a factor of two or more.", "The magnons are from linear spin-wave theory without anisotropy, and the stiffness D of ħω = Dq² is 813 meV Å², the geometric mean of three principal values that run from 540 to 1600. That is an exchange stiffness A of 1.4 pJ/m. But the long waves depend too much on distant couplings for that to be given as a value. The higher magnons would be broadened by the electrons' spin flips. The model holds these small moments at a fixed size, so its magnons may be far off.", "The response is on a k-mesh of 1,152 points, with a smearing of 0.1 eV.", "A metal's distant couplings converge slowly. In our test on 142 metals of up to 16 atoms, by the force theorem, a k-mesh 1.5 times as fine, with the couplings faded out by 36 Å, changed the mean-field temperature by a median 1%. It changed those stiffnesses and magnon speeds that we would give as values by a median 3%, and one in ten by over 14%, and it reversed the order's stability against small turns in 9 of the metals.", "The remaining notes are on the crystal's structure and ground state.", "DFT often gives a metal weak moments that the real one lacks, so this one's may not be real."]}, "run_times": {"this_property": ["r²SCAN single point (6 atoms, 224 k-points, spin-polarised, light settings): 9 s on 4 vCPUs (Intel Xeon).", "r²SCAN single point with exchange couplings (6 atoms, 1,152 k-points, spin-polarised): 11 min on 8 vCPUs (Intel Xeon).", "UppASD, classical Heisenberg Monte Carlo temperature scan with the model's ground state and spin waves (1 spin and 351 couplings per cell, supercells of some thousands of spins): 5.6 min on 2 vCPUs (AMD EPYC).", "Together these used 1.7 vCPU-hours."]}}